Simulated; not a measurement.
{"formula": "Nb4C2BiS", "space_group": "P-6m2", "property": "Bader charges", "method": {"name": "r²SCAN, with Bader's analysis of the density", "program": "our DFT code", "known_error": "In our tests on over 100 crystals, our DFT code's and VASP's mean charges of an element differed by 0.01 e in the median, and by about 0.3 e at most, in perchlorates, where our DFT code's match a calculation with all the electrons."}, "notes": ["Sites are numbered by element in the order of the structure's list, and are given only where an element's atoms differ by 0.05 e or more.", "A Bader charge is not an oxidation state: in a salt it's usually smaller, and in an alloy it also counts how the atoms share the space.", "Our own script averages the atoms' charges, and gives any maximum of the density on a bond between two like atoms of a non-metal or metalloid to those atoms.", "Electrons between the atoms, as in an electride, count as an atom's unless the density has a maximum there.", "The values leave out spin–orbit coupling."], "structure": {"cell": {"a": 3.362, "c": 12.482}, "sites": [["Nb", "2g", 0, 0, 0.3597], ["Nb", "2h", "1/3", "2/3", 0.1879], ["C", "2i", "2/3", "1/3", 0.2697], ["Bi", "1a", 0, 0, 0], ["S", "1d", "1/3", "2/3", 0.5]], "relaxed_in": "r²SCAN", "starting_structure": "a calculated one from the Open Quantum Materials Database"}, "values": {"mean_charges_e": {"Nb": 1.43, "C": -1.88, "Bi": -0.67, "S": -1.27}, "charges_of_unlike_sites_e": {"Nb1": 1.55, "Nb2": 1.3}, "mean_basin_volumes_Å3": {"Nb": 13.1, "C": 11.9, "Bi": 26.7, "S": 19.1}}, "ground_state": {"method": "r²SCAN", "program": "our DFT code", "energy_above_hull_meV_per_atom": 79, "magnetic_order": "none"}, "run_times": {"this_property": ["Our DFT code, r²SCAN single point with Bader charges (8 atoms, 900 k-points): 27 s on 4 vCPUs (Intel Xeon)."]}}